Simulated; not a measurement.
{"material": "I4/mmm ZrAl₃(001) on Fm-3m TaN(100)", "family": "joints between two conductors", "design": {"substrate": "TaN Fm-3m", "film": "ZrAl3", "fit": 1}, "method": "One abrupt interface between two stoichiometric slabs in vacuum, at 0 K, with the film strained to the substrate. Indices are on the axes of each space group's standard setting. Each crystal was relaxed beforehand in r²SCAN+rVV10 in VASP. The learned potential PET-MAD ranked its faces and endings, and with D3 chose the arrangement, and but for magnetic metals and some other magnets set the film's thinning and inner displacements and each slab's far face, which DFT holds as they are. r²SCAN+rVV10 in our DFT code (PAW, 480 eV, dipole correction) relaxed up to 6 Å on each side of the interface, and the same atoms of each slab alone, for up to three pairs of endings. The values are those of the pair with the highest work of separation less the cost of its two cuts, which is the potential's less what the bare slabs gain in DFT.", "check_against_measurements": {"summary": "The works were compared with published values for 30 pairs. The 6 pairs of solid elements, whose values rest on estimated surface energies, were 0.27 J/m² off (root mean square), but the 24 of a metal on a carbide, nitride or boride, mostly measured as liquid drops and then raised by 28% (the median by which the solid metals' calculated surface energies exceed their liquids' measured surface tensions), were 1.3 J/m² too high on average, and their differences hardly beat predicting none (1.15 against 1.26 J/m²). The work functions of 41 faces, nearly all of elements, were 0.31 eV off, and 0.11 eV too low on average. Works between other compounds, and the distance, are unchecked. About a fifth of the library was added after this comparison: most of its magnets, ordered alloys and semimetals, every crystal of over 24 atoms, and those with Pr, Nd or a noble gas.", "properties": {"work of separation": {"bar": "missed, with an error in a change of 1.18 J/m², against a bar of 0.45 and 1.44 for predicting no change", "least_change_taken_as_resolved": "1.45 J/m²"}, "contact potential": {"bar": "missed, with an error in a change of 0.41 eV, against a bar of 0.30 and 0.82 for predicting no change", "least_change_taken_as_resolved": "0.45 eV"}}}, "warnings": ["Nothing tests how far the two crystals would react in time, or whether this interface could be grown. Other faces, endings or oxygen contents can give very different values."], "substrate": {"formula": "TaN", "space_group": "Fm-3m", "lattice_lengths_A": [4.389, 4.389, 4.389], "face": "(100)", "cells_in_the_ending": 1, "outer_planes_before_relaxing": "TaN, TaN at 2.2 Å", "on_the_relaxed_bare_face": "each element's outermost atom lies at a depth of 0.0 Å for N and 0.4 Å for Ta", "bare_work_function_eV": 3.09}, "film": {"formula": "ZrAl3", "space_group": "I4/mmm", "lattice_lengths_A": [3.994, 3.994, 17.179], "face": "(001)", "cells_in_the_ending": 1, "outer_planes_before_relaxing": "ZrAl, Al₂ at 2.2 Å", "on_the_relaxed_bare_face": "each element's outermost atom lies at a depth of 0.0 Å for Al and 0.2 Å for Zr", "note": "The lattice lengths are the unstrained crystal's, and the bare levels the strained film's.", "bare_work_function_eV": 4.26}, "fit": "5 cells of ZrAl₃(001) on 8 of TaN(100), with [120] along [001], in 77.0 Å² and 176 atoms; the film is strained by −1.7% and −1.7% in the plane and +1.1% along its normal", "values": {"work_of_separation_J_per_m2": 2.35, "shortest_distance_across_A": 2.08, "contact_potential_eV": 1.17}, "standard_errors": {"work_of_separation_J_per_m2": 0.04, "contact_potential_eV": 0.03, "shortest_distance_across_A": 0.36}, "definitions": {"work_of_separation_J_per_m2": "The energy to part the interface into two relaxed slabs, with the film still strained.", "shortest_distance_across_A": "The shortest distance between an atom of the substrate and one of the film.", "contact_potential_eV": "The film's work function less the substrate's, on the bare faces that join.", "standard_errors": "Rough allowances for tied endings, a field in a slab, charge in r²SCAN's bands or a semimetal's gap on the k-mesh. They aren't statistical, and leave out the method's own error."}, "search": ["the learned potential PET-MAD, with D3's dispersion, relaxed 32 placings of 2 pairs of endings, and has a work of separation of 2.05 J/m² for this one", "TaN ends, before relaxing and in one cell of its face, in TaN, TaN at 2.2 Å", "ZrAl₃ ends, before relaxing and in one cell of its face, in ZrAl, Al₂ at 2.2 Å"], "other_endings": ["in the same DFT with ZrAl₃ ending in Al₂, ZrAl at 2.2 Å, which ranks 0.12 J/m² behind: contact potential +1.10 eV and work of separation 2.26 J/m², with a bare work function of 4.19 eV for ZrAl₃ and Al–Ta nearest across (its joined cell's furthest atom, of Ta, moved 0.85 Å)", "another pair of endings ties with the first, in this ranking or in the potential's alone, so its values could have come first"], "bonding": "shortest distance across 2.08 Å (Al–N, the film's atom first); contacts within 1.17 times their covalent radii and 0.7 Å of both atoms' shortest: Al–N 1.3 per nm² at 2.08 Å, Zr–N 6.5 per nm² at 2.24–2.54 Å, Al–Ta 10.4 per nm² at 2.79–3.29 Å, Zr–Ta 5.2 per nm² at 2.87–2.89 Å", "structure": {"cell_A": [[6.206, 6.206, 0.0], [-6.206, 6.206, 0.0], [0.0, 0.0, 43.2]], "symbols": "Ta N Ta N Ta N Ta N Ta N Ta N Ta N Ta N Ta N Ta N Ta N Ta N Ta N Ta N Ta N Ta N Ta N Ta N Ta N Ta N Ta N Ta N Ta N Ta N Ta N Ta N Ta N Ta N Ta N Ta N Ta N Ta N Ta N Ta N Ta N Ta N Ta N Ta N Ta N Ta N Ta N Ta N Ta N Ta N Ta N Ta N Ta N Ta N Al Al Al Zr Al Al Zr Al Al Al Al Zr Al Al Zr Al Al Al Al Zr Al Al Zr Al Al Al Al Zr Al Al Zr Al Al Al Al Zr Al Al Zr Al Al Al Al Zr Al Al Zr Al Al Al Al Zr Al Al Zr Al Al Al Al Zr Al Al Zr Al Al Al Al Zr Al Al Zr Al Al Al Al Zr Al Al Zr Al", "substrate_atoms": 96, "positions_from_the_learned_potential_A": [[-1.83, 4.55, 7.56], [2.83, 9.21, 7.2], [2.87, 9.23, 9.48], [-1.79, 4.58, 9.73], [-1.84, 4.57, 11.95], [2.8, 9.22, 11.74], [2.95, 9.25, 13.94], [-1.87, 4.71, 14.27], [-1.87, 4.55, 16.5], [2.84, 9.15, 16.18], [2.87, 9.3, 18.5], [-1.75, 4.64, 18.7], [-1.83, 7.65, 7.56], [-3.38, 6.11, 7.2], [-3.34, 6.13, 9.48], [-1.79, 7.68, 9.73], [-1.84, 7.67, 11.95], [-3.4, 6.11, 11.74], [-3.42, 6.24, 13.97], [-1.72, 7.63, 14.22], [-1.74, 7.74, 16.41], [-3.3, 6.2, 16.25], [-3.33, 6.18, 18.53], [-1.53, 7.72, 18.62], [1.27, 1.45, 7.56], [5.93, 6.11, 7.2], [5.97, 6.13, 9.48], [1.31, 1.48, 9.73], [1.26, 1.46, 11.95], [5.91, 6.11, 11.74], [6.1, 6.18, 13.97], [1.3, 1.7, 14.04], [1.24, 1.4, 16.16], [5.94, 6.02, 16.2], [5.83, 6.38, 18.46], [1.35, 1.52, 18.2], [1.27, 4.55, 7.56], [-0.28, 3.0, 7.2], [-0.24, 3.02, 9.48], [1.31, 4.58, 9.73], [1.26, 4.57, 11.95], [-0.3, 3.01, 11.74], [-0.32, 3.17, 13.94], [1.4, 4.55, 14.19], [1.36, 4.65, 16.39], [-0.19, 3.12, 16.21], [-0.27, 3.01, 18.52], [1.35, 4.35, 18.57], [1.27, 7.65, 7.56], [-0.28, 6.11, 7.2], [-0.24, 6.13, 9.48], [1.31, 7.68, 9.73], [1.26, 7.67, 11.95], [-0.3, 6.11, 11.74], [-0.16, 6.12, 13.97], [1.2, 7.89, 14.05], [1.28, 7.56, 16.15], [-0.33, 6.07, 16.28], [-0.16, 6.15, 18.55], [1.34, 7.74, 18.19], [1.27, 10.76, 7.56], [-0.28, 9.21, 7.2], [-0.24, 9.23, 9.48], [1.31, 10.79, 9.73], [1.26, 10.77, 11.95], [-0.3, 9.22, 11.74], [-0.36, 9.38, 13.98], [1.38, 10.75, 14.22], [1.4, 10.81, 16.43], [-0.16, 9.24, 16.22], [-0.02, 9.45, 18.48], [1.31, 11.05, 18.64], [4.38, 4.55, 7.56], [2.83, 3.0, 7.2], [2.87, 3.02, 9.48], [4.42, 4.58, 9.73], [4.36, 4.57, 11.95], [2.8, 3.01, 11.74], [3.01, 3.07, 13.97], [4.36, 4.84, 14.03], [4.39, 4.48, 16.12], [2.77, 2.98, 16.19], [-3.11, 9.07, 18.45], [4.44, 4.62, 18.19], [4.38, 7.65, 7.56], [2.83, 6.11, 7.2], [2.87, 6.13, 9.48], [4.42, 7.68, 9.73], [4.36, 7.67, 11.95], [2.8, 6.11, 11.74], [2.75, 6.29, 13.97], [4.5, 7.69, 14.21], [4.5, 7.74, 16.41], [2.98, 6.18, 16.2], [2.67, 5.99, 18.43], [4.18, 7.67, 18.6], [1.32, 1.52, 36.0], [5.05, 6.49, 36.0], [-1.78, 4.62, 33.87], [-0.54, 2.14, 33.78], [5.05, 6.49, 31.72], [1.33, 1.52, 31.72], [-0.53, 2.14, 29.66], [-5.5, 5.87, 29.58], [5.05, 6.49, 27.4], [1.33, 1.52, 27.4], [-0.51, 2.14, 25.28], [-5.5, 5.84, 25.14], [-2.33, 2.74, 23.08], [0.11, 4.06, 23.08], [-1.77, 4.62, 20.92], [-0.3, 2.1, 21.15], [-1.16, 6.49, 36.0], [-3.64, 5.24, 36.0], [1.95, 3.38, 33.87], [-3.02, 7.11, 33.78], [-3.64, 5.25, 31.72], [-1.16, 6.49, 31.72], [-3.01, 7.11, 29.66], [-1.77, 4.63, 29.58], [-3.63, 5.25, 27.4], [-1.15, 6.49, 27.4], [-3.03, 7.11, 25.28], [-1.77, 4.62, 25.13], [1.33, 1.52, 23.12], [-2.47, 9.01, 23.09], [1.9, 3.67, 20.91], [-3.25, 7.15, 21.14], [0.08, 10.21, 36.0], [-2.4, 8.97, 36.0], [3.19, 7.11, 33.87], [4.43, 4.62, 33.78], [-2.4, 8.97, 31.72], [0.09, 10.21, 31.72], [4.43, 4.63, 29.66], [-0.53, 8.35, 29.58], [-2.39, 8.97, 27.4], [0.09, 10.21, 27.4], [4.43, 4.62, 25.31], [-0.56, 8.35, 25.14], [2.61, 5.31, 23.08], [5.11, 6.45, 23.09], [3.48, 7.15, 20.93], [4.43, 4.62, 20.29], [-2.4, 2.76, 36.0], [1.33, 7.73, 36.0], [-5.5, 5.87, 33.87], [1.95, 9.59, 33.78], [1.33, 7.73, 31.72], [-2.4, 2.76, 31.72], [1.95, 9.59, 29.66], [3.19, 7.11, 29.58], [1.33, 7.73, 27.4], [-2.39, 2.77, 27.4], [1.95, 9.57, 25.28], [3.22, 7.1, 25.15], [0.04, 10.15, 23.1], [-3.65, 5.18, 23.08], [-5.47, 5.59, 20.98], [1.91, 9.36, 21.13], [2.56, 5.24, 36.0], [0.09, 4.0, 36.0], [-0.54, 8.35, 33.87], [0.71, 5.87, 33.78], [0.08, 4.0, 31.72], [2.57, 5.25, 31.72], [0.71, 5.87, 29.66], [1.95, 3.38, 29.58], [0.09, 4.01, 27.4], [2.57, 5.25, 27.4], [0.71, 5.88, 25.28], [1.95, 3.41, 25.15], [-1.22, 6.5, 23.09], [1.34, 7.73, 23.12], [-0.81, 8.31, 20.97], [0.76, 6.1, 21.16]], "relaxed_positions_A": [[-1.83, 4.55, 7.56], [2.83, 9.21, 7.2], [2.87, 9.23, 9.48], [-1.79, 4.58, 9.73], [-1.84, 4.57, 11.95], [2.8, 9.22, 11.74], [2.93, 9.34, 13.92], [-1.8, 4.7, 14.25], [-1.83, 4.56, 16.47], [2.85, 9.18, 16.14], [2.82, 9.35, 18.45], [-1.79, 4.62, 18.71], [-1.83, 7.65, 7.56], [-3.38, 6.11, 7.2], [-3.34, 6.13, 9.48], [-1.79, 7.68, 9.73], [-1.84, 7.67, 11.95], [-3.4, 6.11, 11.74], [-3.45, 6.15, 13.95], [-1.79, 7.55, 14.16], [-1.85, 7.71, 16.38], [-3.38, 6.12, 16.2], [-3.34, 6.15, 18.47], [-1.54, 7.73, 18.58], [1.27, 1.45, 7.56], [5.93, 6.11, 7.2], [5.97, 6.13, 9.48], [1.31, 1.48, 9.73], [1.26, 1.46, 11.95], [5.91, 6.11, 11.74], [6.1, 6.22, 13.97], [1.34, 1.67, 14.05], [1.24, 1.44, 16.17], [5.97, 6.05, 16.18], [5.77, 6.44, 18.41], [1.3, 1.5, 18.25], [1.27, 4.55, 7.56], [-0.28, 3.0, 7.2], [-0.24, 3.02, 9.48], [1.31, 4.58, 9.73], [1.26, 4.57, 11.95], [-0.3, 3.01, 11.74], [-0.37, 3.08, 13.92], [1.33, 4.46, 14.17], [1.26, 4.64, 16.39], [-0.24, 3.08, 16.17], [-0.32, 3.03, 18.46], [1.33, 4.32, 18.58], [1.27, 7.65, 7.56], [-0.28, 6.11, 7.2], [-0.24, 6.13, 9.48], [1.31, 7.68, 9.73], [1.26, 7.67, 11.95], [-0.3, 6.11, 11.74], [-0.12, 6.12, 13.97], [1.24, 7.91, 14.03], [1.28, 7.55, 16.13], [-0.36, 6.14, 16.21], [-0.21, 6.12, 18.47], [1.3, 7.72, 18.21], [1.27, 10.76, 7.56], [-0.28, 9.21, 7.2], [-0.24, 9.23, 9.48], [1.31, 10.79, 9.73], [1.26, 10.77, 11.95], [-0.3, 9.22, 11.74], [-0.45, 9.3, 14.02], [1.25, 10.72, 14.2], [1.34, 10.74, 16.43], [-0.23, 9.16, 16.21], [0.01, 9.44, 18.42], [1.24, 11.09, 18.65], [4.38, 4.55, 7.56], [2.83, 3.0, 7.2], [2.87, 3.02, 9.48], [4.42, 4.58, 9.73], [4.36, 4.57, 11.95], [2.8, 3.01, 11.74], [3.02, 3.07, 13.99], [4.38, 4.84, 14.02], [4.4, 4.48, 16.11], [2.74, 3.06, 16.18], [-3.16, 9.01, 18.39], [4.4, 4.6, 18.22], [4.38, 7.65, 7.56], [2.83, 6.11, 7.2], [2.87, 6.13, 9.48], [4.42, 7.68, 9.73], [4.36, 7.67, 11.95], [2.8, 6.11, 11.74], [2.67, 6.21, 13.99], [4.37, 7.65, 14.17], [4.45, 7.72, 16.42], [2.95, 6.15, 16.18], [2.58, 5.99, 18.39], [4.1, 7.69, 18.6], [1.28, 1.52, 36.0], [5.01, 6.48, 35.99], [-1.82, 4.62, 33.86], [-0.58, 2.14, 33.77], [5.01, 6.48, 31.71], [1.28, 1.52, 31.71], [-0.58, 2.14, 29.66], [-5.54, 5.86, 29.57], [5.01, 6.48, 27.39], [1.29, 1.52, 27.39], [-0.57, 2.14, 25.24], [-5.54, 5.85, 25.11], [-2.39, 2.74, 23.07], [0.07, 4.05, 23.07], [-1.81, 4.63, 20.94], [-0.4, 2.1, 21.11], [-1.2, 6.48, 36.0], [-3.68, 5.24, 35.99], [1.9, 3.38, 33.86], [-3.06, 7.1, 33.77], [-3.68, 5.24, 31.71], [-1.2, 6.48, 31.71], [-3.06, 7.11, 29.66], [-1.82, 4.62, 29.57], [-3.68, 5.24, 27.39], [-1.19, 6.49, 27.39], [-3.06, 7.11, 25.24], [-1.81, 4.62, 25.12], [1.29, 1.52, 23.08], [-2.48, 9.0, 23.05], [1.87, 3.6, 20.91], [-3.23, 7.15, 21.09], [0.04, 10.21, 36.0], [-2.44, 8.97, 35.99], [3.14, 7.1, 33.86], [4.39, 4.62, 33.77], [-2.44, 8.97, 31.71], [0.04, 10.21, 31.71], [4.39, 4.62, 29.66], [-0.58, 8.35, 29.57], [-2.44, 8.97, 27.39], [0.05, 10.21, 27.39], [4.39, 4.62, 25.28], [-0.59, 8.35, 25.11], [2.57, 5.29, 23.05], [5.05, 6.45, 23.06], [3.37, 7.14, 20.9], [4.39, 4.62, 20.31], [-2.44, 2.76, 36.0], [1.28, 7.72, 35.99], [-5.55, 5.86, 33.86], [1.9, 9.59, 33.77], [1.28, 7.73, 31.71], [-2.44, 2.76, 31.71], [1.91, 9.59, 29.66], [3.15, 7.1, 29.57], [1.29, 7.73, 27.39], [-2.43, 2.76, 27.39], [1.91, 9.58, 25.24], [3.16, 7.1, 25.12], [0.01, 10.17, 23.06], [-3.69, 5.19, 23.07], [-5.51, 5.66, 20.94], [1.86, 9.42, 21.09], [2.52, 5.24, 36.0], [0.04, 4.0, 35.99], [-0.58, 8.35, 33.86], [0.66, 5.86, 33.77], [0.04, 4.0, 31.71], [2.52, 5.24, 31.71], [0.67, 5.86, 29.66], [1.91, 3.38, 29.57], [0.05, 4.0, 27.39], [2.53, 5.24, 27.39], [0.67, 5.87, 25.24], [1.91, 3.4, 25.11], [-1.25, 6.5, 23.07], [1.29, 7.73, 23.07], [-0.79, 8.3, 20.93], [0.72, 6.04, 21.1]], "largest_force_eV_per_A": 0.072}, "run_times": ["structure search with the learned potential PET-MAD and D3 (176 atoms): 549 s on 16 vCPUs (AMD EPYC).", "r²SCAN+rVV10 relaxation of a slab in our DFT code, 6 runs (80 to 176 atoms): 55 to 693 s each on 16 vCPUs (AMD EPYC, Intel Xeon).", "r²SCAN+rVV10 single point of a slab in our DFT code, 5 runs (80 to 176 atoms): 63 to 245 s each on 16 vCPUs (AMD EPYC, Intel Xeon)."]}